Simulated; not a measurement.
{"step": "CH2C(CH)CH2* → CH2C(C)CH2* + H*", "face": "RuAl(110)", "about": "Part of a network of reactions for the thermal atomic layer deposition of RuAl on itself. The slab was cut from the crystal at rev-vdW-DF2's lattice (a = 2.993 Å), and is 6.3 Å thick, with its lowest 50% of atoms held and Al and Ru outermost. In rev-vdW-DF2 its surface energy is 42% above that of the lowest face that was tried, (100), at chemical potentials midway between those of the film's equilibria with its two neighbouring solids. In rev-vdW-DF2's tests of this slab with Cl, CO and an adatom, a finer k-mesh than the energies' moved an energy of adsorption by up to 0.007 eV (0.4%), a wider cell (where the site was the same) by 0.01 eV (0.6%), and more held layers by 0.05 eV (2.7%), where the percentages are of those energies' mean size. The clean slab has no moment in rev-vdW-DF2, but r²SCAN+rVV10 has a magnetic state that is 1 meV an atom lower, which isn't used.", "method": "Plane-wave PAW DFT in our DFT code. rev-vdW-DF2 made the structures and vibrations, from starts that learned potentials proposed, and r²SCAN+rVV10, optB88-vdW and RPBE are single points on those structures. optB88-vdW is close kin to rev-vdW-DF2, so their agreement shows little, and RPBE has no dispersion, so it binds large fragments too weakly. A star marks what is adsorbed. Each fragment is alone in its cell on a clean face, where a film that grows is crowded and rough. Energies are electronic, with no zero-point energy unless they say so. The slab is Al32Ru32, with its lowest 32 atoms held, in a cell of 1.01 nm² by 22.5 Å, with a dipole correction. Its k-mesh is 2×2 shifted for structures and 3×3 for energies, which are extrapolated from a Gaussian smearing of 0.2 eV. Each energy had a search for lower electronic states. rev-vdW-DF2's also tested for a magnet, and the other methods have spin only where it found one. Wavenumbers are with the slab held still, so by the reduced mass the stretch of a bond to one of its atoms is too low, by up to about half where that atom is much the lighter. Reactants and products are each at their lowest found, and apart, from runs that aren't among those timed here. Atoms count as bonded within 1.22 times the sum of their covalent radii plus 0.1 Å, and hollows of different stacking aren't told apart.", "search": "The learned potential PET-MAD began 18 scans and 40 guesses with the bonds half made, and refined the lowest, which it also tried at 24 other places. Another learned potential climbed from 32 copies of the lowest tops. DFT tried 3 of the lowest paths, and a lower one may exist. Moves between sites and conformers are taken to be faster than the step. One calculator jumped between all these structures, which is the likely cause of any warning on its trajectory's energy.", "known_errors": ["Against 15 barriers of small molecules on Ru, Rh, Ir and NiAl, derived from measurements (three are those of functionals that match molecular beams, one of them RPBE), the mean absolute error was 0.41 eV (46% of the mean size) in rev-vdW-DF2, 0.50 (55%) in r²SCAN+rVV10, 0.35 (39%) in optB88-vdW and 0.16 (18%) in RPBE. On average rev-vdW-DF2 put the 7 from the gas 0.56 eV (77%) too low, the 5 splittings on the surface 0.29 eV (31%) too low and the 3 recombinations 0.28 eV (22%) too high. In rev-vdW-DF2, 29 differences between them of over 0.2 eV (0.87 on average) were 58% off, and 86% had the right sign. So rev-vdW-DF2 missed our pass mark (0.2 eV and 25%, with differences under 50% off and 85% right in sign). RPBE met it. Trends between faces are barely tested. No measured case had a halogen, a precursor or a large ligand, or was on Mo or a silicide.", "A random 162 steps were searched again on PET-MAD alone, about three times as hard and from another seed. In rev-vdW-DF2 its top was over 0.1 eV lower (about 14% of a typical barrier) in 24, and that much higher in 11. Only 10 of the lower ones were converged saddles that lead to the products, and those were at most 0.5 eV lower.", "As a test of the program alone, VASP made r²SCAN+rVV10 single points on the same structures for 1099 steps of smaller fragments without spin. Its barriers differed from our DFT code's by a mean 0.004 eV (0.6% of their mean size), and by at most 0.03."], "outcome": "The top is a saddle that was converged on DFT's forces, with a negative curvature along its mode. DFT relaxations from its two sides gave the structures before and after it. Those could stop at 0.05 eV/Å, so either may be a shelf and no true minimum.", "top_above_the_reactants_eV": {"rev-vdW-DF2": 0.58, "r²SCAN+rVV10": 0.63, "optB88-vdW": 0.63, "RPBE": 0.66, "range": "0.08 eV, 13% of their mean size (0.05 eV without RPBE)"}, "reaction_energy_eV": {"rev-vdW-DF2": -0.03, "r²SCAN+rVV10": -0.12, "optB88-vdW": 0.02, "RPBE": 0.0, "range": "0.14 eV, of values near zero (0.14 eV without RPBE)", "signs": "too near zero to tell"}, "rates": {"about": "By transition-state theory, at kT/h over the highest in free energy of the top and the two sides, with no tunnelling, diffusion or count of equivalent paths. Where two fragments meet, a constant is per site, and is to be multiplied by both coverages. The adsorbate's atoms vibrate harmonically on a rigid slab, with imaginary modes and those under 50 cm⁻¹ raised to that, which understates the entropy of what is loosely bound.", "°C": [200, 300, 400], "forward": {"rev-vdW-DF2_zero_point_change_to_the_top_eV": -0.09, "rev-vdW-DF2_prefactor_over_the_top_at_300_°C_per_s": "9.0e+12", "log10_rate_constant_per_s": {"rev-vdW-DF2": [7.7, 8.6, 9.3], "r²SCAN+rVV10": [7.2, 8.2, 9.0], "optB88-vdW": [7.2, 8.2, 9.0], "RPBE": [6.8, 7.9, 8.7], "range": [0.9, 0.7, 0.6], "range_without_RPBE": [0.5, 0.4, 0.3]}}, "backward": {"rev-vdW-DF2_zero_point_change_to_the_top_eV": 0.02, "rev-vdW-DF2_prefactor_over_the_top_at_300_°C_per_s": "5.7e+12", "log10_rate_constant_per_s": {"rev-vdW-DF2": [5.9, 7.1, 8.0], "r²SCAN+rVV10": [4.5, 6.0, 7.0], "optB88-vdW": [6.0, 7.2, 8.1], "RPBE": [5.4, 6.7, 7.6], "range": [1.5, 1.2, 1.1], "range_without_RPBE": [1.5, 1.2, 1.1]}}}, "in_rev-vdW-DF2": {"apart": {"CH2C(CH)CH2*": "C to 2 Ru; C to 1 Al and 1 Ru (×2); C to 1 Ru", "CH2C(C)CH2*": "C to 1 Al and 2 Ru; C to 1 Al and 1 Ru (×2); C to 1 Ru", "H*": "H to 2 Ru"}, "along_the_path": {"before": {"eV_against_the_top_on_the_structures_mesh": -0.26, "parting_C1–H2_Å": 1.17, "bonded": "C to 1 Al and 2 Ru; H to 1 Ru; C to 1 Ru (×2); C to 1 Al and 1 Ru"}, "top": {"eV_against_the_top_on_the_structures_mesh": 0.0, "parting_C1–H2_Å": 1.61, "bonded": "C to 1 Al and 2 Ru; H to 1 Ru; C to 1 Ru (×3)"}, "after": {"eV_against_the_top_on_the_structures_mesh": -0.55, "parting_C1–H2_Å": 2.96, "bonded": "C to 1 Al and 2 Ru; H to 2 Ru; C to 1 Ru (×3)"}}, "at_the_top": {"bonds_to_the_slab_Å": {"C1–Ru(s)": [1.99, 2.2], "C1–Al(s)": [2.02], "H2–Ru(s)": [1.67], "C3–Ru(s)": [2.07], "C4–Ru(s)": [2.31], "C7–Ru(s)": [2.33]}, "own_bonds_Å": {"C1–C3": 1.45, "C3–C4": 1.44, "C4–H5": 1.1, "C4–H6": 1.09, "C3–C7": 1.44, "C7–H8": 1.09, "C7–H9": 1.1}, "bader_charge_e": -1.23, "bader_charges_e": {"C1": -0.8, "H2": -0.05, "C3": -0.06, "C4": -0.24, "H5": 0.03, "H6": 0.04, "C7": -0.21, "H8": 0.04, "H9": 0.02}, "work_function_eV": {"clean": 4.91, "with_it": 4.48}, "d_band_centre_of_the_bonded_atoms_when_clean_eV": -0.83, "largest_move_of_a_slab_atom_Å": 0.24, "wavenumbers_cm-1": "759i 132 199 217 287 316 382 422 523 549 694 747 775 909 933 946 970 1035 1273 1295 1413 1419 1800 2964 2984 3077 3082", "structure_Å": "C1 0.00 0.00 1.34; H2 1.38 0.75 1.72; C3 -0.19 -1.18 2.16; C4 -1.52 -1.73 2.15; H5 -2.35 -1.01 2.24; H6 -1.69 -2.69 2.65; C7 0.88 -2.15 2.20; H8 0.70 -3.10 2.71; H9 1.90 -1.77 2.31; Al(s) -1.34 0.74 0.03; Ru(s) -0.29 -1.86 0.20; Ru(s) 1.41 0.58 0.06"}}, "run_times": ["a search for a fragment's poses with the learned potential PET-MAD (73 atoms): 541 s on 16 vCPUs (Intel Xeon).", "a search for a step's saddles with the learned potential PET-MAD (73 atoms): 305 s on 16 vCPUs (AMD EPYC).", "rev-vdW-DF2 search for a saddle and its ends in our DFT code, with the learned potential PET-MAD choosing the steps (73 atoms): 390 s on 16 vCPUs (AMD EPYC).", "rev-vdW-DF2 relaxation of a slab in our DFT code (64 atoms): 22 s on 16 vCPUs (AMD EPYC).", "rev-vdW-DF2 single point on a slab in our DFT code, with a search for lower electronic states, 3 runs (64 to 73 atoms): 40 to 566 s each on 16 vCPUs (Intel Xeon).", "r²SCAN+rVV10 single point on a slab in our DFT code, with a search for lower electronic states, 2 runs (64 to 73 atoms): 60 to 119 s each on 16 vCPUs (AMD EPYC).", "optB88-vdW single point on a slab in our DFT code, with a search for lower electronic states, 2 runs (64 to 73 atoms): 25 to 61 s each on 16 vCPUs (AMD EPYC, Intel Xeon).", "RPBE single point on a slab in our DFT code, with a search for lower electronic states, 2 runs (64 to 73 atoms): 22 to 45 s each on 16 vCPUs (Intel Xeon).", "searches for saddles and their ends with a learned potential, and not DFT (73 atoms): 14 s on one shared H100.", "rev-vdW-DF2 force constants of an adsorbate by finite differences in our DFT code, 2 runs (73 atoms): 263 to 415 s each on 16 vCPUs (AMD EPYC, Intel Xeon)."]}